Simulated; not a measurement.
{"guest": "B", "face": "TiSi(210)", "about": "B on the face and between the atoms under it. That bears on whether it gathers at the face of a growing film of TiSi, or is buried in it. The face was cut from the crystal with a = 6.52, b = 3.63, c = 4.99 Å, with Si and Ti outermost.", "coverage": "1 B atom in the cell, or 1.0 on each nm²", "method": "Plane-wave PAW DFT in VASP 6.6.1, with its usual datasets at 450 eV. rev-vdW-DF2 made the structures, from the proposals of the learned potential PET-MAD. RPBE, BEEF-vdW and r²SCAN+rVV10 are single points on those, with all lengths scaled to each one's own lattice. The face is an ideal one, in a small cell with no other defect, and energies are electronic unless they say otherwise. The slab is Ti40Si40, 10.6 Å thick with its lowest 24 atoms held, in a cell of 0.97 nm² by 24 Å. Its k-mesh is 2×2 shifted for structures and 3×4 shifted for energies, which are extrapolated from a Gaussian smearing of 0.2 eV, and have a dipole correction. The slab's runs have no spin, and each state was tested for a magnet from one start in rev-vdW-DF2. Against rev-vdW-DF2's, lengths are +1.0% in RPBE, +0.1% in BEEF-vdW, -0.2% in r²SCAN+rVV10. A depth is measured from the surface that a ball of radius 4 Å traces as it rolls over the film's nuclei. An atom is on the face where that is negative, shallow down to 2.15 Å, and deep from there to 4.3 Å.", "search": "PET-MAD relaxed 224 starts of the atom, on the face and under it, and found 22 minima that leave the other atoms on their sites. DFT relaxed the lowest few of each zone. A zone's state is the lowest that ended there. Any structure in which whole planes of the film had slid was set aside, even if lower, since these values are for the unfaulted film. PET-MAD then tried 36 bands between near minima, and 48 pushes of the atom. A top is the highest saddle that DFT converged on the lowest route that was found between two states, and was followed down on both sides. A route may begin at any site on the face whose depth is less than −0.8 Å, since moves along the face are taken to be easier. A lower state or route may exist, and a hop this near the face needn't have the bulk's barrier. Last, as a test, each buried state with a film atom over 0.6 Å off its clean site was shaken at random, by about 0.08 Å an atom, and relaxed again. One such shake can miss an unstable state.", "known_errors": ["Our check against measurements, mostly quoted ones, had only lone atoms in pure metals, with no halogen and only two on a lattice site. It added the interstitials' zero-point energies. For the deepest H's energy against the enthalpy of solution in the bulk, in 14 cases (H), rev-vdW-DF2 was off by a mean 0.11 eV (24% of their mean size), and by 21% in the changes between them, which met our mark. The first figure is 42% in RPBE, 52% in BEEF-vdW and 23% in r²SCAN+rVV10. For the face's state against the deepest, beside the enthalpy of segregation, in 15 cases (C, S, Si and H), rev-vdW-DF2 was off by a mean 0.29 eV (23% of their mean size), and by 56% in the changes between them, which missed our mark. The first figure is 25% in RPBE, 25% in BEEF-vdW and 30% in r²SCAN+rVV10. Those on a lattice site were off by 0.70 eV (50%) and 0.75 eV (79%), against measurements that we had marked beforehand as weak.", "For the barriers against measured ones, most of which are of diffusion in the bulk and were set beside the inner hop's, in 15 cases (C, H, N and O), rev-vdW-DF2 was off by a mean 0.24 eV (18% of their mean size), and by 34% in the changes between them, which missed our mark. The first figure is 17% in RPBE, 19% in BEEF-vdW and 19% in r²SCAN+rVV10.", "In random samples, the differences between a case's states and tops moved by a mean 0.01 eV (1% of their mean size) and at most 0.10 eV, in 174 cases, with two more k-points each way in rev-vdW-DF2. Lone atoms' formation energies then moved by a mean 0.01 eV (1% of their mean size) and at most 0.14 eV, in 171 cases. The Bader charges' grid wasn't tested.", "Our DFT code, a second code with its own datasets, differed on the energies between states and tops by a mean 0.02 eV (1% of their mean size) and at most 0.14 eV, in 122 cases, and in r²SCAN+rVV10 by a mean 0.02 eV (1% of their mean size) and at most 0.15 eV, in 122 cases. It didn't repeat the formation energies.", "On lattice sites, a larger slab moved those differences in rev-vdW-DF2 by a mean 0.11 eV (13% of their mean size) and at most 0.53 eV, in 18 cases, and the formation energies by a mean 0.09 eV (5% of their mean size) and at most 0.59 eV, in 20 cases.", "Between the atoms, a larger slab moved those differences in rev-vdW-DF2 by a mean 0.08 eV (4% of their mean size) and at most 0.37 eV, in 9 cases, and the formation energies by a mean 0.05 eV (4% of their mean size) and at most 0.20 eV, in 9 cases.", "With three times the starts, on the same potential, 1 of 119 states and 1 of 15 tops were new or over 0.05 eV lower."], "states": {"on the face": {"formation_energy_eV": {"from": "BH3 less 3/2 H2, in the gas", "rev-vdW-DF2": 0.47, "RPBE": 0.72, "BEEF-vdW": 0.7, "r²SCAN+rVV10": 0.61, "range": "0.25 eV, 40% of their mean size", "signs": "agree"}, "in_rev-vdW-DF2": {"depth_Å": -1.22, "height_over_the_clean_face's_outermost_atoms_Å": 0.52, "nearest_neighbours_Å": {"Si": [2.04, 2.08], "Ti": [2.1, 2.12]}, "bader_charge_e": -1.3, "largest_move_of_a_film_atom_Å": 0.26, "strain_energy_of_the_film_without_its_guests_on_the_structures_mesh_eV": 0.33, "wavenumbers_cm-1": "442 523 559", "it_and_its_neighbours_Å": "B 0.00 0.00 0.52; Si 1.90 -0.62 0.11; Si -1.82 0.18 -0.46; Ti -0.33 -1.85 -0.40; Ti 0.35 1.57 -0.85"}}, "shallow": {"formation_energy_eV": {"from": "BH3 less 3/2 H2, in the gas", "rev-vdW-DF2": -1.12, "RPBE": -0.75, "BEEF-vdW": -0.88, "r²SCAN+rVV10": -0.99, "range": "0.37 eV, 40% of their mean size", "signs": "agree"}, "energy_over_that_on_the_face_eV": {"rev-vdW-DF2": -1.6, "RPBE": -1.47, "BEEF-vdW": -1.58, "r²SCAN+rVV10": -1.6, "range": "0.13 eV, 8% of their mean size", "signs": "agree"}, "in_rev-vdW-DF2": {"depth_Å": 1.34, "height_over_the_clean_face's_outermost_atoms_Å": -1.27, "nearest_neighbours_Å": {"Si": [2.04, 2.08, 2.48], "Ti": [2.31, 2.46, 2.48]}, "bader_charge_e": -1.61, "largest_move_of_a_film_atom_Å": 1.44, "strain_energy_of_the_film_without_its_guests_on_the_structures_mesh_eV": 1.77, "wavenumbers_cm-1": "312 425 627", "it_and_its_neighbours_Å": "B 0.00 0.00 -1.27; Si 0.14 0.11 0.76; Si 1.44 -0.72 -2.59; Ti -0.21 1.29 -3.18; Ti -2.42 0.08 -0.84; Si -0.91 -1.95 -0.04; Ti 2.16 1.13 -0.81"}}, "deep": {"formation_energy_eV": {"from": "BH3 less 3/2 H2, in the gas", "rev-vdW-DF2": -0.1, "RPBE": 0.2, "BEEF-vdW": 0.13, "r²SCAN+rVV10": 0.06, "range": "0.30 eV, 245% of their mean size", "signs": "differ"}, "energy_over_that_on_the_face_eV": {"rev-vdW-DF2": -0.57, "RPBE": -0.51, "BEEF-vdW": -0.57, "r²SCAN+rVV10": -0.55, "range": "0.06 eV, 11% of their mean size", "signs": "agree"}, "in_rev-vdW-DF2": {"depth_Å": 3.3, "height_over_the_clean_face's_outermost_atoms_Å": -3.93, "nearest_neighbours_Å": {"Si": [1.98, 2.01], "Ti": [2.11, 2.13, 2.33, 2.37]}, "bader_charge_e": -1.74, "largest_move_of_a_film_atom_Å": 0.34, "strain_energy_of_the_film_without_its_guests_on_the_structures_mesh_eV": 0.61, "wavenumbers_cm-1": "409 638 696", "it_and_its_neighbours_Å": "B 0.00 0.00 -3.93; Si 1.36 0.24 -2.50; Si -0.07 -1.73 -4.95; Ti -1.11 -0.99 -2.43; Ti 1.61 0.41 -5.26; Ti -1.64 0.16 -5.58; Ti -0.31 2.21 -3.15"}}}, "barriers": {"rates": "By transition-state theory for one atom, at kT/h over the highest in free energy of the top and the two states, with no tunnelling or count of equivalent paths. Only that atom vibrates, harmonically and as in rev-vdW-DF2, with modes under 50 cm⁻¹ raised to that. At a top it has the two modes across its own motion.", "°C": [200, 300, 400], "from the face to the shallow state": {"route": "PET-MAD's route has 6 saddles, of which DFT tried the highest 4. DFT tried the tops of 3 routes.", "inward": {"no_single_barrier_or_rate": "On PET-MAD the route passes a minimum 0.8 eV under this state, at a depth of 0.4 Å, from which it has to climb 1.0 eV. If it is that deep, it would hold the atom, and the top's height wouldn't give the time that this way takes.", "top_over_this_state_eV": {"rev-vdW-DF2": 0.53, "RPBE": 0.51, "BEEF-vdW": 0.51, "r²SCAN+rVV10": 0.56, "range": "0.05 eV, 9% of their mean size"}}, "outward": {"barrier_eV": {"rev-vdW-DF2": 2.13, "RPBE": 1.98, "BEEF-vdW": 2.09, "r²SCAN+rVV10": 2.16, "range": "0.18 eV, 9% of their mean size"}, "rev-vdW-DF2_zero_point_change_to_the_top_eV": -0.02, "rev-vdW-DF2_prefactor_at_300_°C_per_s": "7.3e+12", "log10_rate_constant_per_s": {"rev-vdW-DF2": [-9.6, -5.6, -2.9], "RPBE": [-8.1, -4.4, -1.8], "BEEF-vdW": [-9.2, -5.3, -2.6], "r²SCAN+rVV10": [-9.9, -5.9, -3.1], "range": [1.8, 1.5, 1.3]}}, "top_in_rev-vdW-DF2": {"depth_Å": -1.33, "height_over_the_clean_face's_outermost_atoms_Å": 0.61, "nearest_neighbours_Å": {"Si": [1.88], "Ti": [2.07, 2.28]}, "bader_charge_e": -1.29, "largest_move_of_a_film_atom_Å": 0.62, "strain_energy_of_the_film_without_its_guests_on_the_structures_mesh_eV": 1.05, "wavenumbers_cm-1": "328 681", "it_and_its_neighbours_Å": "B 0.00 0.00 0.61; Si -0.96 1.58 0.26; Ti -0.08 -1.45 -0.86; Ti 1.76 1.11 -0.33"}, "minima_on_its_two_sides_in_rev-vdW-DF2": {"outer": {"is": "on the face", "depth_Å": -1.23, "eV_against_the_top_on_the_structures_mesh": -0.51}, "inner": {"is": "with one of the film's atoms moved by over 1.5 Å", "depth_Å": 0.39, "eV_against_the_top_on_the_structures_mesh": -0.78}}}, "from the shallow state to the deep state": {"route": "PET-MAD's route has 3 saddles, of which DFT tried the highest 2. DFT tried the tops of 2 routes.", "inward": {"barrier_eV": {"rev-vdW-DF2": 2.87, "RPBE": 2.75, "BEEF-vdW": 2.87, "r²SCAN+rVV10": 2.94, "range": "0.19 eV, 7% of their mean size"}, "rev-vdW-DF2_zero_point_change_to_the_top_eV": 0.01, "rev-vdW-DF2_prefactor_at_300_°C_per_s": "4.7e+12", "log10_rate_constant_per_s": {"rev-vdW-DF2": [-18.0, -12.7, -8.9], "RPBE": [-16.7, -11.6, -8.0], "BEEF-vdW": [-18.1, -12.7, -8.9], "r²SCAN+rVV10": [-18.7, -13.2, -9.4], "range": [2.0, 1.6, 1.4]}}, "outward": {"barrier_eV": {"rev-vdW-DF2": 1.85, "RPBE": 1.8, "BEEF-vdW": 1.86, "r²SCAN+rVV10": 1.89, "range": "0.09 eV, 5% of their mean size"}, "rev-vdW-DF2_zero_point_change_to_the_top_eV": -0.01, "rev-vdW-DF2_prefactor_at_300_°C_per_s": "7.0e+12", "log10_rate_constant_per_s": {"rev-vdW-DF2": [-6.7, -3.3, -0.9], "RPBE": [-6.2, -2.8, -0.5], "BEEF-vdW": [-6.9, -3.4, -1.0], "r²SCAN+rVV10": [-7.1, -3.6, -1.2], "range": [0.9, 0.8, 0.7]}}, "top_in_rev-vdW-DF2": {"depth_Å": 3.5, "height_over_the_clean_face's_outermost_atoms_Å": -4.0, "nearest_neighbours_Å": {"Si": [1.98, 1.99], "Ti": [2.01, 2.02]}, "bader_charge_e": -1.53, "largest_move_of_a_film_atom_Å": 0.57, "strain_energy_of_the_film_without_its_guests_on_the_structures_mesh_eV": 1.26, "wavenumbers_cm-1": "679 838", "it_and_its_neighbours_Å": "B 0.00 0.00 -4.00; Si -1.27 1.35 -3.31; Si 1.21 -1.32 -4.87; Ti -0.54 0.71 -5.80; Ti 0.46 -0.72 -2.18"}, "minima_on_its_two_sides_in_rev-vdW-DF2": {"outer": {"is": "deep", "depth_Å": 3.4, "eV_against_the_top_on_the_structures_mesh": -1.65}, "inner": {"is": "deep", "depth_Å": 3.3, "eV_against_the_top_on_the_structures_mesh": -1.84}}}}, "doubts": ["Some of these results are doubtful; see the notes after them."], "notes_on_the_results": {"doubts": ["The shallow state may be a magnet, as its test with spin gave no usable energy.", "The shallow state has one of the film's atoms 1.4 Å off its site, so its energy includes that rearrangement."]}, "run_times": ["rev-vdW-DF2 single points on a crystal at several volumes in VASP (8 atoms): 549 s on 16 vCPUs (Intel Xeon).", "RPBE single points on a crystal at several volumes in VASP (8 atoms): 211 s on 16 vCPUs (Intel Xeon).", "BEEF-vdW single points on a crystal at several volumes in VASP (8 atoms): 566 s on 16 vCPUs (Intel Xeon).", "r²SCAN+rVV10 single points on a crystal at several volumes in VASP (8 atoms): 863 s on 16 vCPUs (AMD EPYC).", "a search with the learned potential PET-MAD, 6 runs (80 to 81 atoms): 16 to 1,233 s each on 16 vCPUs (AMD EPYC, Intel Xeon).", "rev-vdW-DF2 relaxation of a slab in VASP, with the learned potential PET-MAD choosing the steps, 12 runs (80 to 81 atoms): 571 to 1,681 s each on 16 vCPUs (AMD EPYC, Intel Xeon).", "rev-vdW-DF2 single point on a slab in VASP, with Bader's charges by critic2, 8 runs (80 to 81 atoms): 1,032 to 5,260 s each on 16 vCPUs (AMD EPYC, Intel Xeon).", "RPBE, BEEF-vdW and r²SCAN+rVV10 single points on a slab in VASP, 6 runs (80 to 81 atoms): 5,409 to 8,531 s each on 16 vCPUs (AMD EPYC, Intel Xeon).", "rev-vdW-DF2 test for spin in VASP (80 atoms): 1,394 s on 16 vCPUs (AMD EPYC).", "rev-vdW-DF2 test for spin, force constants of a guest, and single point without it in VASP, 5 runs (81 atoms): 2,149 to 11,145 s each on 16 vCPUs (AMD EPYC).", "rev-vdW-DF2 search for a saddle in VASP, with the learned potential PET-MAD choosing the steps, 9 runs (81 atoms): 1,207 to 2,032 s each on 16 vCPUs (AMD EPYC, Intel Xeon).", "rev-vdW-DF2 band between two minima in VASP, with the learned potential PET-MAD choosing the steps, 2 runs (81 atoms): 2,050 to 9,430 s each on 32 vCPUs (AMD EPYC, Intel Xeon).", "rev-vdW-DF2 relaxations from a saddle's two sides in VASP, with the learned potential PET-MAD choosing the steps, 2 runs (81 atoms): 3,759 to 3,885 s each on 16 vCPUs (AMD EPYC, Intel Xeon).", "rev-vdW-DF2 relaxation of a molecule, and its single points in four functionals, in VASP, 2 runs (2 to 4 atoms): 132 to 462 s each on 16 vCPUs (AMD EPYC)."]}